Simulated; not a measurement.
{"formula": "PrAs", "space_group": "Fm-3m", "property": "dilute substitutional solute", "of": {"solute": "Y"}, "method": {"name": "r²SCAN+rVV10 supercell, relaxed in a fixed cell and corrected for its strain", "program": "our DFT code", "known_error": "In pure non-magnetic metals, plain r²SCAN missed 22 measured heats of solution by 0.13 eV on average and up to 0.5, 32 changes of volume by 0.6 Å³ and up to 3.8, with transition metals' the worst, and 18 bindings with a vacancy by 0.07 eV and up to 0.2, and all three heats at saturation were 0.3 to 0.7 eV too high; no compound was checked."}, "notes": ["One atom of Y took the place of one of Pr or As in a supercell of 54 atoms that repeats every 12.9 Å, and the atoms were relaxed in the fixed cell. Each of two unlike sites was calculated.", "The remaining notes are on the crystal's structure and ground state.", "Pr is calculated as trivalent, with its 4f electrons held in the core, so their moment and levels are left out. Its PAW file is pslibrary's, regenerated with an added f projector that was set by agreement with VASP."], "structure": {"cell": {"a": 6.068}, "sites": [["Pr", "4a", 0, 0, 0], ["As", "4b", 0.5, 0.5, 0.5]], "relaxed_in": "r²SCAN+rVV10", "starting_structure": "a measured one from the Crystallography Open Database"}, "values": {"replaces": "Pr", "heat_of_solution_from_its_element_eV": -3.53, "chemical_potential_of_the_replaced_atom_for_that_heat_from_its_element_eV": -3.55, "heat_of_solution_at_saturation_eV": 0.13, "change_of_volume_Å3_per_solute_atom": -6.7, "strongest_binding_with_a_neighbouring_vacancy_eV": 0.01, "that_vacancy_is_of": "Pr"}, "ground_state": {"method": "r²SCAN+rVV10", "program": "our DFT code", "energy_above_hull_meV_per_atom": 0, "magnetic_order_without_4f_moments": "none"}, "notes_on_the_results": {"notes": ["Its heat of solution on Pr is −3.53 eV, counted from hcp Y (space group P6_3/mmc, ferromagnetic in r²SCAN+rVV10, unlike the real metal; the moments lower that metal by about 40 meV per Y atom), so dissolving it gives off heat. That is for the growth of the host that favours the solute most, with a chemical potential, counted from the element at 0 K, of −3.55 eV for Pr, in equilibrium with solid PrAs₂ from the Materials Project. The heat would be 2.12 eV on As, in the growth that favours each. So those differences needn't be site preferences. The Y prefers the site of Pr to that of As by 9.19 eV where the host is grown poorest in Pr, and the site of Pr to that of As by 2.10 eV where it is poorest in As. At saturation the heat on Pr is 0.13 eV, with chemical potentials, counted from the elements at 0 K, of −0.11 eV for Y and 0.00 eV for Pr, in equilibrium with solid YAs from the Materials Project. The higher the heat at saturation, the less dissolves.", "With the Y on Pr, relaxing moves the nearest atoms: 6 As by 0.05 Å inwards. The Y stays on the site, and as nearest neighbours has 6 As at 2.98 Å. By the cell's stress and the host's bulk modulus, each atom of Y would shrink the crystal by 6.7 Å³, or 24% of a mean atom's volume. This state has no moments, and no run started with one on the solute.", "On As the Y would change the volume by +12.3 Å³, ends 1.62 Å off the site, and has 3 As at 2.94 Å and 3 Pr at 2.96 Å.", "Its binding energy with a vacancy of Pr at 4.29 Å is 0.01 eV, which is too little to tell from none. There the Y, which is on Pr, moves 0.03 Å towards the empty site. With other neighbours it is 0.00 eV for As at 3.03 Å. Each is counted from the solute and the vacancy in cells of their own, with every cell corrected for its strain. A lone vacancy takes 3.54 eV on As and 3.72 eV on Pr, in the growth for which the heat of solution is given.", "No site between the atoms was calculated. Each cell was relaxed again after the Y, or a lone vacancy's neighbour, had been pushed 0.3 Å off its place, so that no symmetry could hold it. That lowered the cell's energy by 0.91 eV for the lone Y on As, and the results above are for that form. A lower form may still have been missed. Zero-point motion and the entropy of vibrations are left out. The 4f electrons of Pr are held in the core, so their moments are left out, and their number can't change."]}, "run_times": {"this_property": ["Choice of a supercell: 4 s on 16 vCPUs (AMD EPYC).", "Our DFT code, r²SCAN+rVV10 single point, 3 runs (2 atoms, 15×15×15 k-mesh): 11 to 12 s each on 4 vCPUs (Intel Xeon), summing to 35 s.", "Our DFT code, r²SCAN+rVV10 single point, 7 runs (5×5×5 k-mesh): from 19 s to 6.0 min (both of those: 53 atoms) on 16 vCPUs, summing to 17 min.", "Our DFT code, r²SCAN+rVV10 relaxation in a fixed cell, 19 runs (16 k-points): from 12 s (53 atoms, 4 steps) to 1.9 min (54 atoms, 10 steps) on 16 vCPUs, summing to 14 min.", "Together these used 8.3 vCPU-hours.", "Its runs, timed or not, include those on the perfect crystal, but not any shared ones behind its elements' energies and its competing phases."]}}